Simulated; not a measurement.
{"formula": "PdNF", "space_group": "P-1", "property": "optical response and colour of a metal", "method": {"name": "r²SCAN+rVV10", "program": "dft", "known_error": "In our tests on 21 metals, its reflectance near 633 nm missed the measured one by 4 percentage points in the median, but by 19 to 28 in copper, TiN and AuAl₂, and in an earlier test by 38 in VN."}, "notes": ["The spectrum is that of independent particles, without local fields or spin–orbit coupling. The free electrons' damping isn't calculated, but taken as 0.1 eV. The transitions between bands are smeared by 0.1 eV, and their lifetimes, which would smooth peaks and dips, are left out.", "A reflectance is a flat surface's at normal incidence, and the colour is that of its mirror reflection in daylight. They and ε are means over polarisations. The film is free-standing and has that mean ε, and the sunlight is AM1.5G. The sphere is far smaller than the wavelength, and a value for a range is a mean over photon energy. The dip is the lowest clear local minimum from 390 to 750 nm, and its place is only rough."], "structure": {"cell": {"a": 3.085, "b": 5.086, "c": 5.495, "alpha": 83.25, "beta": 75.62, "gamma": 78.21}, "sites": [["Pd", "2i", 0.2125, 0.2888, 0.099], ["N", "2i", 0.0389, 0.4538, 0.4086], ["F", "2i", 0.419, 0.1053, 0.7792]], "relaxed_in": "r²SCAN+rVV10", "starting_structure": "a calculated one from the Alexandria database"}, "values": {"unscreened_plasma_energy_of_free_electrons_eV": null, "polarisation_of_plasmon_and_onset": "none, as they are those of the mean ε", "lowest_plasmon_eV": null, "interband_onset_eV": null, "reflectance_percent": {"450 nm": 28, "550 nm": 20, "633 nm": 24, "650 nm": 25}, "permittivity_at_633_nm": {"ε1": 5.2, "ε2": 1.9}, "dip_in_reflectance": {"wavelength_nm": 550, "reflectance_percent": 20}, "interband_ε2": {"0.5 eV": 6.1, "0.75 eV": 4.8, "1 eV": 4.9, "1.25 eV": 2.5, "1.5 eV": 1.9, "2 eV": 1.8, "3 eV": 5.9, "5 eV": 4.0}, "colour_CIELAB": {"L*": 53, "a*": 7, "b*": -9, "C*": 12}, "sunlight_absorbed_by_an_opaque_piece_percent": 76, "daylight_through_a_10_nm_film_percent": 77, "width_of_hyperbolic_range_eV": 0.81, "absorption_of_a_small_sphere_in_water_um2_per_um3": {"400 to 700 nm": 8.0, "700 to 1350 nm": 6.0}, "mean_interband_ε2_from_800_to_2500_nm": 3.9}, "ground_state": {"method": "r²SCAN+rVV10", "program": "dft", "energy_above_hull_meV_per_atom": 111, "magnetic_order": "none"}, "notes_on_the_results": {"notes": ["In this method it is a semimetal, whose few free carriers depend on how the Fermi level is smeared. Their plasma energy comes out about 1.5 eV (2.0 at 15° from a, 1.3 at 13° from b and 0.9 at 31° from c), which is too rough to count as a value, and the plasmon gets none either.", "Up to 8 eV, the mean ε₂ of the transitions between bands has 5 peaks, of which the lowest in energy and the most prominent are 6.4 at 0.6 eV, 3.2 at 1.7 eV, 6.7 at 2.9 eV and 11 at 4.5 eV. It is already over 1 at 0.3 eV, the lowest energy that is looked at, so no onset is given.", "At 633 nm, depending on the polarisation, the reflectance runs from 22 to 26%, a contrast of 4 points.", "Between 0.5 and 5 eV, a small sphere of it in water absorbs with its most prominent peak at 4.15 eV, where its cross-section for each volume is 164 μm² per μm³ and ε is −3.3 + 0.88i for the polarisation that absorbs most. The sphere's plasmon needs ε₁ near −3.5 and a small ε₂.", "From 3.68 eV to 4.49 eV the crystal is hyperbolic: ε₁ is negative for one polarisation and positive for another, and in both larger in size than ε₂. The loss matters least at 4.28 eV, where ε is −2.3 + 0.58i at 44° from b and 3.7 + 0.32i at 25° from a. Its lower end is set by the negative ε₁, and just beyond it ε is −7.4 + 7.5i at 45° from b. Its upper end is set by the positive ε₁, and just beyond it ε is 4.4 + 5.5i at 35° from a. The next widest such range is from 4.86 to 5.06 eV."]}, "run_times": {"this_property": ["r²SCAN+rVV10 single point with independent-particle optics (6 atoms, 784 k-points, 196-point k-mesh for the optics, 68 bands, k·p interpolation between the k-points): 21 s on 16 vCPUs (AMD EPYC)."]}}